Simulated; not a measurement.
{"formula": "Mg6CrS8", "space_group": "Fm-3m", "property": "magnetic ground state among collinear orders", "method": {"name": "r²SCAN", "program": "dft", "known_error": "On metals of V to Ni other than oxides and halides in our tests, it told rightly whether a magnet has a net moment or is an antiferromagnet in 82 of 96, made strong magnets' net moments 14% too large on average, and gave moments to 13 of 22 that have no magnetic order. Its competing phases and elements may have used any of our builds. Put on one zero, their energies agreed within 0.13 meV per atom in nine of ten, but about one magnetic run in fifty ended in another state."}, "notes": ["The moments are spins alone, and a site's is that within a sphere whose radius is about 0.4 of its atom's shortest bond.", "A label such as S2 counts that element's sites, in the structure's order.", "The polarisation is averaged over about 0.1 eV.", "Moments that are too large can reverse the polarisation's sign, as they do in iron.", "In our tests r²SCAN made most magnetic metals' net moments too large, a few by over half. A weak moment can be several times too large, and even a large one may not be real.", "Without a U, r²SCAN can turn an insulating sulfide or selenide with moments into a metal, as r²SCAN did GaV₄S₈ in our tests, though most such metals had no gap in HSE06 either."], "caution": "Some of these results are doubtful; see the notes after them.", "structure": {"cell": {"a": 10.315}, "sites": [["Mg", "24d", 0, 0.25, 0.25], ["Cr", "4a", 0, 0, 0], ["S", "8c", 0.25, 0.25, 0.25], ["S", "24e", 0.2359, 0, 0]], "relaxed_in": "r²SCAN", "starting_structure": "a calculated one from the Alexandria database"}, "values": {"magnetic_order": "ferromagnetic", "kind_of_order_is_decided_in_this_method": false, "net_moment_μB_per_formula_unit": 2.34, "magnetisation_T": 0.1, "site_moments_μB": {"Cr": 2.68, "S2": -0.08}, "spin_polarisation_at_fermi_level_percent": 61, "list_of_orders": [{"order": "parallel spins", "energy_meV_per_magnetic_atom": 0}, {"order": "spins opposed in half of the Cr–Cr pairs at 7.29 Å", "energy_meV_per_magnetic_atom": 6.5}, {"order": "spins opposed in 2/3 of the Cr–Cr pairs at 7.29 Å", "energy_meV_per_magnetic_atom": 9.0}, {"order": "no moments", "energy_meV_per_magnetic_atom": 1757}]}, "ground_state": {"method": "r²SCAN", "program": "dft", "energy_above_hull_meV_per_atom": 71}, "notes_on_the_results": {"notes": ["By their coarse meshes of k-points, the list's energies can be several meV off.", "The magnetic order is undecided, since the lowest states are too close to rank with confidence. One of them has opposed spins and no net moment, and the values are for another.", "This is the lowest state found from eight collinear starts. The list's distances and energies, per Cr, are from rougher runs with fewer k-points, on the structure relaxed from parallel spins. With the full k-points, and relaxed only where that promised a gain, the best other state lies 4.0 meV per Cr higher.", "The ground state's Fermi level lies about 0.2 eV below a gap of about 2.1 eV, with 1 hole between them for every 15 atoms. It isn't a half-metal: the minority spin has a gap of 3.05 eV, but the Fermi level lies 0.09 eV below it."]}}